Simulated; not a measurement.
{"fragment": "SiH2I", "formula": "SiH2I", "covered_by": "acac*, 5 in the cell, or 3.4 a nm²", "abbreviations": {"acac": "acetylacetonate, C5H7O2"}, "face": "CoSi₂(111)", "about": "Part of a network of reactions for the thermal atomic layer deposition of CoSi2 on itself. The slab was cut from the crystal at rev-vdW-DF2's lattice (a = 5.349 Å), and is 10.7 Å thick, with its lowest 50% of atoms held and Si outermost. In rev-vdW-DF2 it had the lowest surface energy of 18 endings of 9 low-index faces that aren't polar, each in its smallest cell, at chemical potentials midway between those of the film's equilibria with its two neighbouring solids. In rev-vdW-DF2's tests of this slab with Cl, CO and an adatom, a finer k-mesh than the energies' moved an energy of adsorption by up to 0.02 eV (1.6%), a wider cell (where the site was the same) by 0.01 eV (1.2%), and more held layers by 0.09 eV (7.5%), where the percentages are of those energies' mean size.", "method": "Plane-wave PAW DFT in our DFT code. rev-vdW-DF2 made the structures and vibrations, from starts that learned potentials proposed, and r²SCAN+rVV10, optB88-vdW and RPBE are single points on those structures. optB88-vdW is close kin to rev-vdW-DF2, so their agreement shows little. RPBE has no dispersion, so it binds large fragments too weakly, to the slab and to each other. A star marks what is adsorbed. Energies are electronic, with no zero-point energy unless they say so. PET-MAD ran with D3 dispersion. The slab is Co48Si96, with its lowest 72 atoms held, in a cell of 1.49 nm² by 30 Å, with a dipole correction. Its k-mesh is 2×2 shifted for structures and 3×3 shifted for energies, which are extrapolated from a Gaussian smearing of 0.2 eV. Each energy had a search for lower electronic states. rev-vdW-DF2's also tested for a magnet, and the other methods have spin only where it found one. In a bond or a structure the slab's atoms are marked (s) and the layer's (l), and z is from the slab's highest atom under the layer alone. Atoms count as bonded within 1.22 times the sum of their covalent radii plus 0.1 Å, and hollows of different stacking aren't told apart. Wavenumbers are with the slab held still, so by the reduced mass the stretch of a bond to one of its atoms is too low, by up to about half where that atom is much the lighter. The layer is held still too, so the stretch of a heavy atom's bond to one of its light atoms can be several times too low. The layer's copies are spectators, and whatever the equation names is added to them. Every structure has that same count, which stay whole on the slab but are arranged anew, and its energy is taken against the layer alone, as its own search arranged it, which needn't be the lowest way. What is added can squeeze the spectators into the rest of a small cell, which can cost more than on a wide face at this coverage. Only a metal atom that is added, bare or in a complex, may bond to spectators, and not if one of its ligands is their like. Any other bond to one counts as another species, and so as another step. Whether such a layer would form, or last at a process's temperature, isn't tested here.", "the_layer_alone_in_rev-vdW-DF2": {"copies_by_their_bonds": {"O to 1 Si (×2)": 5}}, "known_errors": ["Against 9 binding energies of H, O and small molecules on Ru, Rh and Ir, derived from measurements, the mean absolute error was 0.33 eV (29% of the mean size) in rev-vdW-DF2, 0.49 (43%) in r²SCAN+rVV10, 0.33 (29%) in optB88-vdW and 0.29 (25%) in RPBE. In rev-vdW-DF2, all of them were too strong. RPBE's error is mostly that of NH₃ and two alkanes, which it binds too weakly or not at all. In rev-vdW-DF2, 7 differences between them of over 0.2 eV (0.61 on average) were 25% off, and 100% had the right sign. So rev-vdW-DF2 missed our pass mark (0.2 eV and 25%, with differences under 50% off and 85% right in sign). Trends between faces are barely tested. No measured case had a halogen, a precursor or a large ligand, or was on Mo or a compound.", "That check is of clean faces. Among spectators only two values were checked, water's binding among O on Ru and CO's barrier to burning among O on Rh (with 0.44 of a layer, against the measured 0.5), and the mean absolute error was 0.18 eV (20% of the mean size) in rev-vdW-DF2, 0.33 (37%) in r²SCAN+rVV10, 0.18 (21%) in optB88-vdW and 0.27 (30%) in RPBE. These are too few for a pass.", "A lower arrangement may exist. A fragment that is no step's reactant has seldom had such a start.", "Of 161 random states and tops on covered faces, a search twice as long from another seed found one lower by over 0.1 eV for 29 (18%), by 1.12 eV at most, and only a higher one for 25. It found one for 1 of the 2 that had none.", "In 14 random cases with no spin in the narrower cells, VASP's r²SCAN+rVV10 gave the saddles' heights over their two ends within 0.008 eV of this program's on average (1.0% of their mean size), and 0.04 eV at worst."], "search": "The learned potential PET-MAD relaxed 68 starts, and then 32 changes to the lowest. Some were set aside, as it bonded to a spectator (7 starts); it broke up (2 starts); a spectator rose out of contact with the slab (1 start); a spectator broke up (1 start); two spectators came within bonding distance (1 start). Another learned potential relaxed the lowest again. DFT relaxed 3 of the proposed structures.", "reaction": "SiH4(g) + HI(g) → SiH2I* + 1.5 H2(g)", "its_energy_eV": {"covered": {"rev-vdW-DF2": -1.36, "r²SCAN+rVV10": -2.14, "optB88-vdW": -1.15, "RPBE": 0.07, "range": "2.21 eV, 187% of their mean size (0.99 eV without RPBE)", "signs": "differ, but only by RPBE's"}, "clean": {"rev-vdW-DF2": -1.8, "r²SCAN+rVV10": -1.96, "optB88-vdW": -1.77, "RPBE": -1.09}}, "rise_from_the_clean_face_eV": {"rev-vdW-DF2": 0.44, "r²SCAN+rVV10": -0.18, "optB88-vdW": 0.62, "RPBE": 1.16, "range": "1.34 eV, 223% of their mean size (0.80 eV without RPBE)", "signs": "differ"}, "in_rev-vdW-DF2": {"bonded": "Si to 1 Co and 1 Si", "bonded_on_the_clean_face": "Si to 1 Co and 1 Si", "bonds_to_the_slab_Å": {"Si1–Co(s)": [2.26], "Si1–Si(s)": [2.58]}, "own_bonds_Å": {"Si1–H2": 1.5, "Si1–H3": 1.51, "Si1–I4": 2.65}, "bader_charge_e": -0.24, "bader_charges_e": {"Si1": 1.58, "H2": -0.65, "H3": -0.64, "I4": -0.52}, "work_function_eV": {"the_layer_alone": 2.62, "with_it": 2.78}, "wavenumbers_cm-1": "40 60 67 183 215 306 497 637 687 922 2036 2147", "to_the_nearest_spectators_Å": ["I4–H(l) 2.79", "Si1–O(l) 2.89", "I4–H(l) 3.01"], "structure_Å": "Si1 0.00 0.00 1.74; H2 -0.97 -0.87 2.48; H3 1.31 -0.66 2.11; I4 0.40 1.79 3.65; Co(s) -0.40 0.49 -0.44; Si(s) 0.79 -1.49 -0.21; H(l) -1.95 3.28 3.73; O(l) -2.73 0.93 1.83; H(l) 0.43 4.56 2.47"}, "notes": ["Some of the clean face's values are from a cell of another width."], "notes_on_the_results": {"doubts": ["SiH2I*, with the layer, moves an atom of the slab by about 0.78 Å, so it doesn't simply lie on the face as that was cut."]}, "run_times": ["a search for a fragment's layers with the learned potential PET-MAD (270 atoms): 12,859 s on 16 vCPUs (AMD EPYC).", "anneals by molecular dynamics, and relaxations with a learned potential, and not DFT (214 atoms): 112 s on one shared H100.", "relaxations with a learned potential, and not DFT, 2 runs (214 to 218 atoms): 3 to 5 s each on one shared H100.", "rev-vdW-DF2 relaxation of a slab in our DFT code, 8 runs (214 to 218 atoms): 366 to 1,752 s each on 16 vCPUs (AMD EPYC, Intel Xeon).", "rev-vdW-DF2 single point on a slab in our DFT code, with a search for lower electronic states, 3 runs (214 to 218 atoms): 415 to 737 s each on 32 vCPUs (AMD EPYC).", "a search for a fragment's poses with the learned potential PET-MAD (148 atoms): 428 s on 16 vCPUs (Intel Xeon).", "a search for a fragment's poses among spectators with the learned potential PET-MAD (218 atoms): 3,450 s on 16 vCPUs (Intel Xeon).", "r²SCAN+rVV10 single point on a slab in our DFT code, with a search for lower electronic states, 2 runs (214 to 218 atoms): 315 to 353 s each on 32 vCPUs (Intel Xeon).", "optB88-vdW single point on a slab in our DFT code, with a search for lower electronic states, 2 runs (214 to 218 atoms): 62 to 65 s each on 32 vCPUs (AMD EPYC).", "RPBE single point on a slab in our DFT code, with a search for lower electronic states, 2 runs (214 to 218 atoms): 63 to 96 s each on 32 vCPUs (AMD EPYC).", "rev-vdW-DF2 single point on a slab in our DFT code, with a search for lower electronic states (214 atoms): 122 s on 16 vCPUs (Intel Xeon).", "rev-vdW-DF2 force constants of an adsorbate by finite differences in our DFT code (218 atoms): 622 s on 16 vCPUs (AMD EPYC)."]}